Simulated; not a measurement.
{"formula": "MnIr3", "space_group": "Pmmn", "property": "magnetocrystalline anisotropy and orbital moments", "method": {"name": "r²SCAN with spin–orbit coupling, in the projected form, by second variation, summed by tetrahedra", "program": "dft", "known_error": "On 20 ferromagnetic metals in our tests, given their measured structures and orders, it had the measured easy direction for 16 and the anisotropy constant within a factor of two for 10, but another order can reverse its sign. r²SCAN has no unique form for spins that can tilt. On 60 random magnets with small cells, in the DFT code but with smearing, older PAW data and coarser k-meshes, the spin–orbit part in its multicollinear form, which we trust less, differed from the projected form's by a median of 21%, and had the other sign for 6. In the projected form, second variation came within 10% of self-consistent runs for 56 of the 58 of those that had both."}, "notes": ["With so heavy an element, second variation can be a third off a self-consistent result.", "The anisotropy is for 0 K, and includes the dipolar energy. We haven't tested the orbital moments against measurements.", "An element's sites are numbered as they come in the structure.", "The remaining notes are on the crystal's structure and ground state.", "r²SCAN can give a metal moments that are too large, or that the real one lacks, and can choose the wrong order."], "caution": "The crystal's structure or ground state is in some doubt; see the notes after the results.", "structure": {"origin_choice": 2, "cell": {"a": 4.351, "b": 5.449, "c": 4.696}, "sites": [["Mn", "2a", 0.25, 0.25, 0.1649], ["Ir", "2b", 0.25, 0.75, 0.1635], ["Ir", "4e", 0.25, 0.5011, 0.6679]], "relaxed_in": "r²SCAN", "starting_structure": "a calculated one from the Alexandria database"}, "values": {"anisotropy_constant_MJ_per_m3": 14.1, "anisotropy_energy_meV_per_magnetic_atom": 4.9, "easy_axis": "a", "hard_axis": "b", "direction_is_clear_of_the_k_point_error": true, "orbital_moments_μB": {"spins along a": {"Mn": 0.092, "Ir1": 0.113, "Ir2": 0.038}, "spins along c": {"Mn": 0.087, "Ir1": 0.081, "Ir2": 0.054}}}, "ground_state": {"method": "r²SCAN", "program": "dft", "energy_above_hull_meV_per_atom": 58, "magnetic_order": "antiferromagnetic"}, "notes_on_the_results": {"notes": ["In the calculated order, spins are parallel out to 4.35 Å, and opposed in all of the Mn–Mn pairs at 4.70 Å and in none at 5.45 Å. The real crystal's pattern can be another.", "Spin–orbit coupling is added to the collinear state by second variation. In r²SCAN the spin moments within atomic spheres are Mn ±3.41, Ir1 ±0.07, Ir2 ±0.11 μB.", "The easiest direction is a. Spins along c cost 4.89 meV per magnetic atom more, and along b, the hardest, 6.94. The barrier between the first two is K = 14.08 MJ/m³, to within about 1.22 from the k-points and how they are summed.", "In meV per magnetic atom, the energy along c less that along a is made of +3.99 from spin–orbit coupling in second variation with smearing, +0.85 from removing the smearing and +0.05 from the dipolar fields between the atoms (without a sample's shape). Half the change in each element's spin–orbit energy is Mn −0.31, Ir +2.25. That splits what two elements cause together equally between them, and would add up to the first part if second order were exact. Here the shares add up to +1.95, which is far from it, so they are at best a rough guide to which element causes the anisotropy.", "Orbital moments are means over a site's atoms, projected on orthogonalised (Löwdin) atomic orbitals, in second variation, and positive where parallel to the atom's spin.", "The dipolar part is summed over the spin density of the run without spin–orbit coupling. It leaves out each atom's field on itself, taking an atom to be all the points that lie nearest to it.", "In its projected form, r²SCAN sees the spin density only along the direction that is being tested, so a tilt of the spins away from that direction has no exchange field.", "The finest k-mesh has 5,832 points. The directions' energies are summed on it by tetrahedra, which have no smearing but converge more slowly with the k-mesh. The density, the spin and orbital moments and the elements' shares have a Gaussian smearing of 0.1 eV. The PAW data and the cutoff, of 627 eV, are the defaults of the DFT code.", "The remaining notes are on the crystal's structure and ground state.", "Another structure of this formula, one built by analogy with a form of FeIr₃, in space group I4/mmm, lies 42 meV per atom below the crystal."]}, "run_times": {"this_property": ["r²SCAN single point (16 atoms, 216 k-points, spin-polarised): 24 s on 8 vCPUs (Intel Xeon).", "NumPy and SciPy, dipolar sum over the spin density: 5 s on 8 vCPUs (Intel Xeon).", "r²SCAN single point with force-theorem magnetic anisotropy, continued from the converged state, 2 runs (16 atoms, 216 k-points, spin-polarised): 7.4 min (1,728-point k-mesh for the non-self-consistent bands) and 28 min (5,832-point k-mesh for the non-self-consistent bands) on 8 vCPUs (Intel Xeon).", "Together these used 4.7 vCPU-hours."]}}